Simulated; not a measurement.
{"formula": "Ca2Ru2Zn", "space_group": "Immm", "property": "orbital make-up of the electronic states", "method": {"name": "r²SCAN, with Löwdin's projections of the states", "program": "our DFT code", "known_error": "In our tests on 61 crystals, our DFT code and VASP agreed within 0.05 eV on a centre and 1 point on a share nine times in ten, but another choice of orbitals often changes a share by 10 to 60% of itself, and typically moves a centre by 0.1 eV, or by 0.3 for an early metal's d and 0.7 for a metal's p."}, "notes": ["Our DFT code projects the states on free atoms' orbitals, made orthogonal by Löwdin's method, and our own script averages over energy, so counts and shares are approximate.", "A shell's centre is the mean energy of the middle 80% of its filled states, over all its element's atoms, and its marks are the means around their 10% and 90% points. Its count includes its share of the bonds, so a formally empty shell has one too.", "In our tests against measurement (in arXiv:1505.05245 and arXiv:2007.11150), r²SCAN put the d states of Zn and Cd 1.6 to 3.2 eV too high.", "Energies are from the Fermi level, and states are counted down to −12 eV, or −17 for Zn 3d. A shell may have gaps between its marks, so its centre is a mean and needn't be a level. Weight in a distant band can pull a mark far out, and the centre too.", "Densities of states are of both spins, and are converged to about 5%, except beside narrow peaks and in dips. Those at the Fermi level are averaged over about 0.1 eV, so beside a steep edge they take in its tail.", "The rest of the states lies in shells that aren't named, such as most elements' outer s, or in no orbital, as between the atoms. Most metals' empty p shells aren't projected on, so their neighbours' counts and shares take in part of that weight.", "The empty d shell of Ca is projected on for the shares, and not for the counts.", "The d shell of Ca is wide enough to take in part of the neighbours' states, so its weight at the Fermi level can be too high."], "values": {"filled_shells": {"Ru 4d": {"electrons_per_atom": 7.8, "centre_eV": -2.0, "lower_mark_eV": -3.9, "upper_mark_eV": -0.7}, "Zn 3d": {"electrons_per_atom": 10.0, "centre_eV": -7.2, "lower_mark_eV": -7.3, "upper_mark_eV": -7.1}}, "states_at_the_fermi_level_per_eV_per_atom": 0.36, "mean_states_per_eV_per_atom_in_ranges_from_the_fermi_level": {"−1.5 to 0 eV": 1.04, "−0.3 to 0 eV": 0.38, "0 to 0.3 eV": 0.34, "0 to 1.5 eV": 0.63}, "shares_at_the_fermi_level_percent": {"Ru 4d": 52, "Ca 3d": 19, "Zn 3d": 1, "the rest": 28}, "states_at_the_fermi_level_per_eV_per_atom_of_its_element": {"Ca 3d": 0.17, "Ru 4d": 0.47, "Zn 3d": 0.016}}, "structure": {"cell": {"a": 4.526, "b": 4.876, "c": 9.332}, "sites": [["Ca", "4i", 0, 0, 0.3044], ["Ru", "4g", 0, 0.2585, 0], ["Zn", "2b", 0, 0.5, 0.5]], "relaxed_in": "r²SCAN", "starting_structure": "a calculated one from the Alexandria database"}, "ground_state": {"method": "r²SCAN", "program": "our DFT code", "energy_above_hull_meV_per_atom": 9, "magnetic_order": "none"}, "notes_on_the_results": {"notes": ["Within 1.5 eV of the Fermi level the density of states, per eV and atom and averaged over about 0.1 eV, is highest (1.59) at −0.95 eV. It stays above half of that from −2.93 to −0.48 eV, which reaches beyond those 1.5 eV. Within 1.5 eV of the Fermi level it is lowest (0.32) at +0.25 eV."]}, "run_times": {"this_property": ["Our DFT code, r²SCAN single point with density of states, 2 runs (5 atoms, 9×9×9 k-mesh, 16×16×16 k-mesh for the density of states): 16 to 18 s each on 16 vCPUs (AMD EPYC).", "Of these, the runs added for the analysis of the shells (methods run: r²SCAN) used 4.3 vCPU-minutes.", "Of these, the runs added for the analysis of the Fermi level (methods run: r²SCAN) used 4.8 vCPU-minutes.", "A calculation may also rest on runs that weren't added for it."]}}